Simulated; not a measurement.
{"formula": "RbEuPO4", "space_group": "Pnma", "property": "phonon spectrum", "method": {"name": "harmonic phonons by finite displacements in r²SCAN", "program": "Our DFT code for the forces and phonopy 4.13 for the interpolation, with our own scripts for the force constants and sums", "known_error": "In our tests of r²SCAN, 11 of 136 crystals with a measured structure had an imaginary mode, and in 7 crystals whose lowest mode was at 20i to 73i cm⁻¹, VASP's lay within 9 cm⁻¹ of it."}, "notes": ["The force constants are from frozen waves at 8 distinct wavevectors, on a superlattice that is at least 11 Å across.", "The LO–TO splitting is from Born charges and ε∞ found by perturbation theory in our DFT code with PBEsol+U, on the crystal as relaxed in PBEsol+U, with a U of 8.8 eV on Eu, so the longitudinal modes and the highest frequency are less sure than the rest.", "The optical frequencies at Γ are without the shift of the longitudinal modes.", "The zone's boundary is listed only where a wave doubles the cell.", "The dispersion's lines are in the reciprocal axes of the conventional cell, and run from Γ up to the wave that doubles the primitive cell. A point with * is interpolated, which is least sure for the lowest branches, and can make a real mode imaginary. At ζ = 0 the longitudinal modes have their shift for that direction.", "A negative frequency is an imaginary one.", "Wavevectors q are in the reciprocal axes of the conventional cell.", "The remaining notes are on the crystal's structure and ground state.", "r²SCAN can make the volume of a compound of divalent Eu 5% too small.", "r²SCAN puts europium's filled 4f states too high, so the real gap may be much wider than r²SCAN's.", "r²SCAN can choose the wrong magnetic order, or give one to a crystal that really has none."], "caution": "Some of these results are doubtful; see the notes after them.", "values": {"has_imaginary_modes": true, "most_imaginary_frequency_cm-1": -55, "most_imaginary_at": "Γ", "highest_frequency_cm-1": 1079, "optical_frequencies_at_gamma_cm-1": [-55, 37, 49, 50, 57, 70, 78, 79, 81, 97, 98, 100, 101, 104, 105, 105, 105, 111, 115, 120, 123, 134, 139, 141, 158, 161, 162, 170, 172, 172, 178, 180, 181, 183, 184, 188, 192, 195, 206, 206, 210, 221, 230, 231, 236, 401, 402, 410, 410, 412, 421, 426, 437, 547, 548, 551, 552, 554, 554, 555, 558, 562, 567, 570, 580, 917, 920, 920, 921, 984, 990, 990, 990, 993, 993, 1003, 1019, 1035, 1036, 1057, 1064], "highest_longitudinal_frequency_at_gamma_cm-1": 1079, "frequencies_at_zone_boundary_cm-1": {"q = (0, 0, 1/2)": [-39, -39, 33, 33, 37, 37, 68, 68, 69, 69, 90, 90, 96, 96, 99, 99, 103, 103, 105, 105, 111, 111, 115, 115, 136, 136, 160, 160, 169, 169, 170, 170, 179, 179, 180, 180, 185, 185, 186, 186, 206, 206, 219, 219, 224, 224, 244, 244, 401, 401, 411, 411, 416, 416, 432, 432, 547, 547, 554, 554, 555, 555, 558, 558, 564, 564, 579, 579, 918, 918, 921, 921, 990, 990, 993, 993, 993, 993, 1026, 1026, 1046, 1046, 1069, 1069], "q = (1/2, 0, 0)": [-28, -28, 43, 43, 48, 48, 54, 54, 83, 83, 88, 88, 94, 94, 97, 97, 106, 106, 118, 118, 118, 118, 120, 120, 134, 134, 149, 149, 160, 160, 166, 166, 178, 178, 181, 181, 184, 184, 199, 199, 208, 208, 212, 212, 231, 231, 232, 232, 404, 404, 408, 408, 416, 416, 433, 433, 548, 548, 551, 551, 554, 554, 554, 554, 571, 571, 577, 577, 920, 920, 921, 921, 987, 987, 991, 991, 992, 992, 1019, 1019, 1052, 1052, 1068, 1068], "q = (1/2, 0, 1/2)": [-25, -25, 42, 42, 59, 59, 64, 64, 75, 75, 94, 94, 96, 96, 96, 96, 109, 109, 113, 113, 120, 120, 120, 120, 126, 126, 148, 148, 159, 159, 160, 160, 181, 181, 183, 183, 187, 187, 191, 191, 220, 220, 222, 222, 222, 222, 224, 224, 404, 404, 408, 408, 418, 418, 433, 433, 548, 548, 552, 552, 553, 553, 554, 554, 572, 572, 575, 575, 919, 919, 920, 920, 992, 992, 992, 992, 999, 999, 1010, 1010, 1058, 1058, 1062, 1062], "q = (0, 1/2, 1/2)": [41, 41, 67, 67, 68, 68, 69, 69, 76, 76, 80, 80, 91, 91, 101, 101, 105, 105, 110, 110, 120, 120, 127, 127, 134, 134, 142, 142, 166, 166, 173, 173, 173, 173, 176, 176, 199, 199, 203, 203, 212, 212, 222, 222, 230, 230, 236, 236, 408, 408, 408, 408, 423, 423, 428, 428, 546, 546, 553, 553, 562, 562, 564, 564, 568, 568, 569, 569, 916, 916, 918, 918, 984, 984, 988, 988, 1010, 1010, 1027, 1027, 1033, 1033, 1073, 1073], "q = (0, 1/2, 0)": [47, 47, 56, 56, 68, 68, 74, 74, 77, 77, 83, 83, 90, 90, 103, 103, 109, 109, 111, 111, 116, 116, 123, 123, 138, 138, 149, 149, 154, 154, 172, 172, 173, 173, 184, 184, 202, 202, 202, 202, 215, 215, 221, 221, 229, 229, 230, 230, 407, 407, 411, 411, 420, 420, 430, 430, 547, 547, 553, 553, 560, 560, 565, 565, 567, 567, 568, 568, 917, 917, 917, 917, 986, 986, 989, 989, 1009, 1009, 1024, 1024, 1037, 1037, 1071, 1071], "q = (1/2, 1/2, 0)": [54, 54, 54, 54, 72, 72, 72, 72, 90, 90, 90, 90, 101, 101, 101, 101, 116, 116, 116, 116, 126, 126, 126, 126, 141, 141, 141, 141, 161, 161, 161, 161, 170, 170, 170, 170, 204, 204, 204, 204, 216, 216, 216, 216, 229, 229, 229, 229, 412, 412, 412, 412, 424, 424, 424, 424, 550, 550, 550, 550, 555, 555, 555, 555, 572, 572, 572, 572, 917, 917, 917, 917, 987, 987, 987, 987, 1024, 1024, 1024, 1024, 1048, 1048, 1048, 1048], "q = (1/2, 1/2, 1/2)": [58, 58, 58, 58, 71, 71, 71, 71, 89, 89, 89, 89, 99, 99, 99, 99, 118, 118, 118, 118, 124, 124, 124, 124, 138, 138, 138, 138, 159, 159, 159, 159, 171, 171, 171, 171, 202, 202, 202, 202, 217, 217, 217, 217, 232, 232, 232, 232, 412, 412, 412, 412, 424, 424, 424, 424, 551, 551, 551, 551, 554, 554, 554, 554, 571, 571, 571, 571, 917, 917, 917, 917, 986, 986, 986, 986, 1022, 1022, 1022, 1022, 1051, 1051, 1051, 1051]}, "dispersion_cm-1": {"(ζ, 0, 0)": {"ζ = 0": [-55, 0, 0, 0, 37, 49, 50, 57, 70, 78, 79, 81, 97, 98, 100, 101, 105, 105, 105, 107, 111, 115, 119, 123, 134, 139, 141, 158, 161, 162, 170, 172, 178, 180, 181, 183, 184, 188, 192, 195, 206, 206, 210, 221, 227, 230, 236, 251, 401, 402, 410, 410, 412, 421, 426, 437, 547, 548, 551, 552, 554, 555, 558, 562, 563, 570, 580, 580, 918, 920, 920, 921, 984, 989, 990, 990, 993, 993, 1003, 1035, 1036, 1057, 1062, 1079], "ζ = 1/4*": [-48, 22, 22, 32, 49, 50, 51, 60, 71, 74, 79, 85, 95, 99, 100, 100, 103, 109, 112, 112, 112, 117, 123, 124, 130, 136, 143, 159, 160, 161, 162, 174, 175, 181, 181, 183, 184, 187, 196, 197, 205, 207, 210, 223, 223, 231, 235, 244, 402, 403, 409, 411, 412, 422, 425, 437, 547, 549, 551, 552, 553, 554, 555, 560, 567, 570, 578, 579, 919, 920, 920, 921, 985, 989, 990, 990, 993, 993, 1007, 1032, 1043, 1058, 1059, 1076], "ζ = 1/2": [-28, -28, 43, 43, 48, 48, 54, 54, 83, 83, 88, 88, 94, 94, 97, 97, 106, 106, 118, 118, 118, 118, 120, 120, 134, 134, 149, 149, 160, 160, 166, 166, 178, 178, 181, 181, 184, 184, 199, 199, 208, 208, 212, 212, 231, 231, 232, 232, 404, 404, 408, 408, 416, 416, 433, 433, 548, 548, 551, 551, 554, 554, 554, 554, 571, 571, 577, 577, 920, 920, 921, 921, 987, 987, 991, 991, 992, 992, 1019, 1019, 1052, 1052, 1068, 1068]}, "(0, ζ, 0)": {"ζ = 0": [-55, 0, 0, 0, 49, 50, 57, 70, 78, 79, 81, 97, 97, 98, 100, 101, 104, 105, 105, 105, 111, 115, 119, 125, 134, 139, 141, 158, 161, 162, 170, 172, 172, 178, 180, 181, 184, 188, 192, 195, 205, 206, 206, 221, 230, 231, 236, 247, 401, 402, 410, 410, 412, 421, 426, 437, 547, 551, 552, 554, 554, 555, 558, 562, 562, 567, 570, 580, 917, 920, 920, 921, 984, 989, 990, 993, 993, 1003, 1019, 1035, 1036, 1057, 1064, 1070], "ζ = 1/4*": [22, 35, 38, 53, 55, 60, 64, 71, 71, 76, 77, 89, 93, 99, 103, 103, 105, 105, 110, 111, 114, 119, 122, 129, 134, 134, 139, 156, 156, 160, 170, 172, 173, 179, 182, 186, 194, 195, 196, 198, 205, 215, 217, 218, 221, 231, 234, 240, 404, 408, 410, 413, 414, 420, 424, 435, 546, 549, 551, 554, 557, 558, 563, 564, 565, 567, 568, 575, 916, 918, 918, 920, 983, 988, 992, 995, 1000, 1005, 1020, 1031, 1035, 1048, 1063, 1072], "ζ = 1/2": [47, 47, 56, 56, 68, 68, 74, 74, 77, 77, 83, 83, 90, 90, 103, 103, 109, 109, 111, 111, 116, 116, 123, 123, 138, 138, 149, 149, 154, 154, 172, 172, 173, 173, 184, 184, 202, 202, 202, 202, 215, 215, 221, 221, 229, 229, 230, 230, 407, 407, 411, 411, 420, 420, 430, 430, 547, 547, 553, 553, 560, 560, 565, 565, 567, 567, 568, 568, 917, 917, 917, 917, 986, 986, 989, 989, 1009, 1009, 1024, 1024, 1037, 1037, 1071, 1071]}, "(0, 0, ζ)": {"ζ = 0": [-55, 0, 0, 0, 37, 49, 50, 57, 70, 78, 79, 81, 97, 98, 100, 101, 104, 105, 105, 105, 112, 115, 119, 123, 134, 139, 158, 161, 162, 164, 170, 172, 178, 180, 181, 183, 184, 186, 188, 192, 195, 206, 210, 221, 230, 231, 236, 254, 401, 402, 410, 410, 412, 421, 426, 437, 547, 548, 552, 554, 554, 555, 558, 561, 567, 569, 570, 580, 917, 920, 920, 921, 984, 990, 990, 993, 993, 1003, 1019, 1033, 1035, 1057, 1064, 1068], "ζ = 1/4*": [-51, -13, 17, 27, 34, 46, 52, 59, 75, 78, 80, 84, 98, 99, 100, 100, 101, 104, 106, 109, 110, 111, 115, 121, 135, 138, 159, 161, 164, 166, 171, 172, 177, 180, 181, 182, 183, 186, 187, 190, 198, 210, 214, 216, 227, 232, 236, 251, 401, 402, 411, 412, 412, 419, 428, 436, 547, 548, 553, 554, 555, 555, 557, 561, 564, 566, 575, 580, 917, 919, 920, 921, 987, 990, 990, 993, 993, 1000, 1022, 1030, 1039, 1052, 1067, 1069], "ζ = 1/2": [-39, -39, 33, 33, 37, 37, 68, 68, 69, 69, 90, 90, 96, 96, 99, 99, 103, 103, 105, 105, 111, 111, 115, 115, 136, 136, 160, 160, 169, 169, 170, 170, 179, 179, 180, 180, 185, 185, 186, 186, 206, 206, 219, 219, 224, 224, 244, 244, 401, 401, 411, 411, 416, 416, 432, 432, 547, 547, 554, 554, 555, 555, 558, 558, 564, 564, 579, 579, 918, 918, 921, 921, 990, 990, 993, 993, 993, 993, 1026, 1026, 1046, 1046, 1069, 1069]}}, "density_of_states": {"bin_width_cm-1": 100, "percent_of_modes": [17, 29, 11, 0, 10, 14, 0, 0, 0, 10, 9], "percent_imaginary": 0.5}, "mean_frequency_cm-1": null, "zero_point_energy_meV_per_atom": null, "vibrational_entropy_J_per_K_mol_atoms": null, "isochoric_heat_capacity_J_per_K_mol_atoms": null}, "structure": {"cell": {"a": 7.511, "b": 5.595, "c": 9.776}, "sites": [["Rb", "4c", 0.1483, 0.25, 0.0852], ["Eu", "4c", 0.0019, 0.25, 0.693], ["P", "4c", 0.2217, 0.25, 0.4151], ["O", "4c", 0.0168, 0.25, 0.4235], ["O", "4c", 0.2981, 0.25, 0.5628], ["O", "8d", 0.2161, 0.5226, 0.8383]], "relaxed_in": "r²SCAN", "starting_structure": "a calculated one from the Materials Project"}, "ground_state": {"method": "r²SCAN", "program": "our DFT code", "energy_above_hull_meV_per_atom": 0, "magnetic_order": "ferromagnetic", "kind_of_order_is_decided_in_this_method": false}, "notes_on_the_results": {"notes": ["There are imaginary modes at 4 of the 8 wavevectors that were calculated. The lowest calculated mode is 55i cm⁻¹ at Γ. It has 65% of its kinetic energy on O and 26% on Eu, and moves the atoms mostly along b. O moves furthest. So the crystal would distort at 0 K, unless zero-point motion prevents it. Heat can make such a structure stable, which harmonic phonons can't show.", "The sums over the modes don't count as values, since they need every mode to be real. With every imaginary mode, which is 0.5% of all, taken as a real one of the same size, the sums over the zone give a mean frequency of 387 cm⁻¹, a zero-point energy of 72.0 meV per atom, and at 298 K an entropy of 24.4 and a heat capacity of 18.3 J/(K·mol of atoms). The lowest gap in the spectrum runs from 254 to 401 cm⁻¹.", "The forces are those of its calculated ferromagnetic order at 0 K.", "The remaining notes are on the crystal's structure and ground state.", "The magnetic order is undecided, since the lowest states are too close to rank with confidence.", "The gap depends on the order: in r²SCAN and on the same k-points, another state, with opposed spins and no net moment, has a gap that is 0.18 eV wider."]}, "run_times": {"this_property": ["Our DFT code, r²SCAN single point, 110 runs (spin-polarised): from 19 s (28 atoms, 64 k-points) to 3.9 min (56 atoms, 32 k-points) on 16 vCPUs, summing to 2.6 h.", "Our DFT code, PBEsol+U single point (28 atoms, 24 k-points, spin-polarised): 14 s on 4 vCPUs (AMD EPYC).", "Our DFT code, PBEsol+U single point (28 atoms, 96 k-points, spin-polarised): 14 s on 16 vCPUs (AMD EPYC).", "Our DFT code, PBEsol+U relaxation (28 atoms, 24 k-points, spin-polarised, 6 steps): 14 s on 16 vCPUs (AMD EPYC).", "Our DFT code, PBEsol+U single point with band energies, 2 runs (28 atoms, 96 k-points, spin-polarised): 27 s (bands at 57 k-points) and 33 s (bands at 14 k-points) on 16 vCPUs (AMD EPYC).", "Our DFT code, PBEsol+U DFPT permittivity and Born charges with their ground state (28 atoms, 24 k-points, further k-points of its own for the field's response, spin-polarised): 55 s on 16 vCPUs (AMD EPYC).", "phonopy, phonon spectrum and thermal properties from given force constants (28 atoms): 12 s on 4 vCPUs (Intel Xeon).", "phonopy, phonon density of states from given force constants (28 atoms): 2 s on 4 vCPUs (Intel Xeon).", "phonopy, phonon dispersion from given force constants (28 atoms): 2 s on 4 vCPUs (Intel Xeon).", "Together these used 43 vCPU-hours."]}}